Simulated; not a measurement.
{"formula": "Ti4SbN2S", "space_group": "P-6m2", "property": "relaxed structure and formation energy", "method": {"name": "r²SCAN", "program": "dft", "known_error": "On compounds other than oxides and halides in our tests, it missed measured formation enthalpies by 0.06 eV per atom and volumes by 1.6% on average. Its competing phases and elements may have used any of our builds. Put on one zero, their energies agreed within 0.13 meV per atom in nine of ten, but about one magnetic run in fifty ended in another state."}, "notes": ["A learned potential took the relaxation's first steps, and DFT finished it. No distortion of lower symmetry was looked for, except any that an order of spins or orbitals brings, so the crystal may be unstable against one.", "The values with spin–orbit coupling rest on a further run, with no atom moved. All the others leave it out.", "The hull is built from a list of measured and predicted phases of these elements, in the same method. Most of those were relaxed by a learned potential and then loosely by DFT, which in a few left the potential's cell as it was.", "In our tests the cohesive energies of 22 transition metals missed by 0.4 eV per atom on average, and a compound carries its elements' errors in proportion.", "The states at the Fermi level are averaged over about 0.1 eV.", "A label such as Ti1 counts that element's sites, in the structure's order.", "Our list of phases has no other structure of this formula, so none was compared."], "structure": {"cell": {"a": 3.226, "c": 11.811}, "sites": [["Ti", "2g", 0, 0, 0.3557], ["Ti", "2h", "1/3", "2/3", 0.1827], ["Sb", "1a", 0, 0, 0], ["N", "2i", "2/3", "1/3", 0.2683], ["S", "1d", "1/3", "2/3", 0.5]], "relaxed_in": "r²SCAN", "before_relaxation": {"source": "a calculated one from the Open Quantum Materials Database", "space_group": "P-6m2", "cell": {"a": 3.219, "c": 11.886}, "sites": [["Ti", "2g", 0, 0, 0.3572], ["Ti", "2h", "1/3", "2/3", 0.1834], ["Sb", "1a", 0, 0, 0], ["N", "2i", "2/3", "1/3", 0.2684], ["S", "1d", "1/3", "2/3", 0.5]]}}, "values": {"formation_energy_eV_per_atom": -1.456, "energy_above_hull_meV_per_atom": 69, "cohesive_energy_eV_per_atom": 5.68, "band_gap_eV": 0.0, "states_at_fermi_level_per_eV_per_atom": 0.47, "unenhanced_sommerfeld_coefficient_mJ_per_K2_per_mol_of_atoms": 1.11, "density_g_per_cm3": 5.82, "volume_Å3_per_atom": 13.31, "magnetic_order": "none", "formation_energy_with_spin_orbit_eV_per_atom": -1.456, "band_gap_with_spin_orbit_eV": 0.0, "states_at_fermi_level_with_spin_orbit_per_eV_per_atom": 0.47, "dimensions_of_bonding": 3, "is_polar": false, "nearest_neighbours_Å": {"Ti–N": 2.12, "Ti–S": 2.52, "Ti–Sb": 2.85}, "neighbours": {"Ti1": "3 N at 2.13 Å, 3 S at 2.52 Å and 10 Ti (3 at 2.76, 6 at 3.23 and 1 at 3.41 Å) [TiN₃S₃ octahedron, angles 79 to 98°]", "Ti2": "3 N at 2.12 Å, 9 Ti (3 at 2.76 and 6 at 3.23 Å) and 3 Sb at 2.85 Å", "Sb": "6 Ti at 2.85 Å and 6 Sb at 3.23 Å", "N": "6 Ti (3 at 2.12 and 3 at 2.13 Å)", "S": "6 Ti at 2.52 Å"}, "lowest_mixture_of_other_formulas": [{"formula": "TiN", "space_group": "Fm-3m", "share_of_atoms": 0.5, "formation_energy_eV_per_atom": -1.943, "structure_is_from": "the Materials Project"}, {"formula": "TiS", "space_group": "P-6m2", "share_of_atoms": 0.25, "formation_energy_eV_per_atom": -1.651, "structure_is_from": "the Materials Project"}, {"formula": "TiSb", "space_group": "P6_3/mmc", "share_of_atoms": 0.25, "formation_energy_eV_per_atom": -0.567, "structure_is_from": "the Materials Project"}], "energy_above_that_mixture_meV_per_atom": 69}, "notes_on_the_results": {"notes": ["Through its 3 N and 3 S, Ti1 shares a face with 1 Ti, edges with 9 Ti, and corners with 9 Ti (Ti–N/S–Ti 137 to 179°). Through its 3 N, Ti2 shares edges with 3 Ti, and corners with 9 Ti (Ti–N–Ti 99 to 179°). That count leaves out Sb.", "The formation energy is relative to ω-Ti (lower in r²SCAN than its usual form), rhombohedral Sb, N₂ molecules and orthorhombic S₈.", "No lower state came from starting with parallel or opposed spins."]}, "run_times": {"relaxation_and_ground_state": ["The learned potential PET-MAD, first guess at the structure, which DFT may not use (8 atoms): 13 s on 4 vCPUs (Intel Xeon).", "r²SCAN single point, 10 runs: from 5 s (8 atoms, 363 k-points, light settings) to 22 s (16 atoms, 242 k-points, spin-polarised, light settings) on 4 vCPUs (AMD EPYC), summing to 1.8 min.", "r²SCAN single point, 2 runs (16 atoms, 288 k-points, spin-polarised, light settings): 21 to 22 s each on 16 vCPUs (AMD EPYC).", "r²SCAN relaxation (8 atoms, 432 k-points, 7 steps): 23 s on 4 vCPUs (AMD EPYC).", "r²SCAN relaxation (8 atoms, 1,125 k-points, 4 steps): 10 s on 16 vCPUs (AMD EPYC).", "r²SCAN single point with band energies (8 atoms, 576 k-points, bands at 184 k-points): 14 s on 4 vCPUs (AMD EPYC).", "r²SCAN single point with density of states (8 atoms, 243 k-points, 1,944-point k-mesh for the density of states): 10 s on 4 vCPUs (AMD EPYC).", "r²SCAN+SOC single point with density of states (8 atoms, 243 k-points, 1,944-point k-mesh for the density of states): 19 s on 16 vCPUs (AMD EPYC).", "Together these used 30 vCPU-minutes."]}}